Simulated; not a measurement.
{"material": "amorphous SiO₂/largely crystalline HfO₂ with an oxide layer of 50% C and 50% Y", "family": "dipole layers between amorphous silica and largely crystalline hafnia", "design": {"dopant": "Y", "codopant": "C", "share": 50}, "added_cations_1e14_per_cm2": {"C": 3.63, "Y": 3.63}, "method": "Learned potentials made this structure. NEP89 quenched the two films, and PET-MAD relaxed them, and then, with every mass set to 25 u, melted the middle of the stack at 5000 K, held it at 3200 K for 4.5 ps, cooled it to 1400 K in 9 ps and then to 100 K, and relaxed it. r²SCAN at 500 eV (PAW, Γ point, dipole correction) then relaxed it for up to 12 steps, towards 0.12 eV/Å. Atoms tagged 0 stayed where the potentials put them, and those tagged 2 moved as one body. The undoped stacks' and crystalline oxides' values were calculated beforehand in the DFT code, with the same PAW files. A threshold shift is the vacuum step of a blank, which is the same stack with a layer of HfO₂, less this stack's. In trials with C alone, no chain of bonds joined the silica to the hafnia in 12 of 16 cells. The shift of such a cell is that of two separate faces with the oxide between them, and not of a bonded gate stack. About half of the carbon was free CO₂.", "check_against_measurements": "This method missed its check: for six elements, differences between mean shifts were 0.32 V off, where 0.25 was allowed and predicting no change gives 0.44. That supports a large change's direction, and not its size. The other quantities are unchecked. No measured shift was compared for C. Measured with Y alone, in other stacks: −0.14 V for 0.1 nm of its oxide, and −0.22 V for 0.7 nm (Zheng et al., IEEE Transactions on Electron Devices, 2022).", "limits": "There is no silicon channel, gate metal or fixed charge, and the layer was put at the interface by hand. The potentials have no explicit long-range electrostatics. PET-MAD's energies favour large dipoles more than r²SCAN's do, so it probably exaggerates differences between layers. The slab's free faces can set its gap. The melt's height is fixed by an assumed volume for each oxide, which the added thickness mostly repeats.", "note": "This is one small glass. Its step scatters from glass to glass by 0.6 to 1.2 V, depending on the layer, so only the mean of many is a prediction. A state's shares are as the DFT code divides it among the atoms, and another division would give other shares.", "zero_of_the_shifts": "The blank only adds HfO₂ to HfO₂, which should shift nothing, yet its vacuum step lies 0.26 ± 0.05 V from that of the stack with no layer, for an unknown cause. So the zero of these shifts is unsure by about that much, and those from the blank were mostly more negative than the measured ones.", "threshold_shift_of_all_cells_V": {"mean": -0.481, "standard_error": 0.088, "cells": 124, "mean_from_the_stack_with_no_layer": -0.215}, "r2SCAN": {"vacuum_step_hafnia_less_silica_eV": -0.681, "slab_gap_eV": 4.413, "highest_filled_state_shares": {"O": 0.94, "Si": 0.0, "Hf": 0.05, "Y": 0.01, "C": 0.0}, "lowest_empty_state_shares": {"O": 0.53, "Si": 0.08, "Hf": 0.32, "Y": 0.04, "C": 0.03}, "threshold_shift_V": -0.549, "largest_force_left_eV_per_angstrom": 0.756, "dopants": {"C": {"effective_coordination_number": 2.48, "oxygen_bond_angstrom": 1.226, "share_of_its_oxygens_on_Si": 0.0, "share_of_its_oxygens_on_Hf": 0.2}, "Y": {"effective_coordination_number": 5.37, "oxygen_bond_angstrom": 2.255, "share_of_its_oxygens_on_Si": 0.26, "share_of_its_oxygens_on_Hf": 0.47}}, "Si_O_Si_bridges": 46, "oxygens_on_one_Si": 4, "O_O_bonds": 0}, "structure_from_the_learned_potentials": {"cell_angstrom": [10.5, 10.5, 30.0], "elements": "O Si O O Si Si O O O O O Si O Si O Si O O Si O O O O Si Si O Si O Si O Si O O O Si Si O O Si O O O Si O Si O Si Si Si O O O Si Si O O O Si O O O O O O O Si O O O O O O O O O Hf Hf O O O O O O O O Hf O O O O O O O Hf O O O O O O Hf Hf O O O O Hf O Hf Hf O O O Hf Hf O O O O Hf O O O Hf O Hf O O O Hf Hf Hf O Hf O Hf O Hf Hf Hf Hf O O Hf Y O Y O Y O O O O O O O O O C O O C C O C Y", "tags": "1000001100100110001011011011110010101011100100010011000011100010000010102122111222221221122212122111122111111221111212211121222222222211112211111111111111111111111111", "positions_angstrom": [[8.44, 9.374, 9.818], [5.124, 1.172, 6.408], [5.323, 3.706, 8.746], [8.865, 1.651, 6.111], [7.66, 2.62, 6.629], [10.136, 1.412, 7.081], [8.239, 1.542, 13.234], [4.251, 0.279, 10.525], [8.237, 4.099, 6.377], [4.528, 6.225, 8.752], [1.256, 8.875, 13.022], [8.641, 9.618, 8.238], [7.549, 8.554, 5.386], [3.73, 1.732, 13.315], [3.222, 2.859, 12.259], [0.167, 6.698, 8.772], [8.772, 8.165, 7.536], [3.753, 8.69, 9.213], [3.045, 10.094, 9.643], [9.89, 0.076, 7.959], [9.388, 4.626, 10.303], [5.254, 1.14, 12.833], [0.75, 8.021, 7.975], [9.27, 6.109, 11.07], [1.495, 10.286, 12.341], [2.434, 0.303, 8.271], [7.358, 8.552, 10.7], [8.019, 7.18, 11.301], [2.316, 3.84, 11.29], [3.336, 4.454, 10.195], [5.025, 7.752, 8.796], [9.002, 6.321, 5.567], [6.29, 1.729, 10.443], [10.246, 2.674, 8.109], [9.574, 1.926, 12.441], [6.013, 2.256, 8.942], [0.238, 0.794, 12.511], [3.163, 4.462, 7.348], [10.116, 3.156, 9.803], [1.611, 4.868, 12.35], [6.592, 9.725, 11.59], [3.552, 1.296, 6.027], [1.809, 5.321, 7.046], [2.732, 0.488, 13.186], [9.44, 5.14, 6.595], [1.423, 5.681, 8.599], [2.34, 0.419, 6.662], [0.247, 4.823, 13.296], [8.935, 7.883, 5.927], [7.305, 10.165, 7.513], [1.851, 10.077, 10.74], [10.188, 3.303, 13.165], [4.047, 4.688, 8.74], [1.264, 8.144, 6.426], [5.156, 1.198, 8.045], [0.493, 4.634, 6.326], [6.184, 7.916, 9.84], [5.628, 0.533, 11.322], [9.334, 2.139, 10.804], [9.471, 5.82, 8.073], [0.996, 1.225, 6.256], [10.416, 8.448, 5.523], [9.704, 5.896, 12.6], [2.024, 6.709, 6.18], [6.22, 2.295, 5.918], [6.49, 9.203, 6.465], [7.465, 2.416, 8.234], [5.609, 8.139, 7.32], [10.323, 7.061, 10.275], [2.268, 9.375, 6.139], [1.155, 3.157, 10.364], [5.518, 10.246, 5.73], [4.447, 4.902, 24.564], [0.299, 4.973, 21.025], [6.931, 10.151, 22.797], [8.406, 3.152, 24.183], [9.564, 6.633, 20.441], [3.03, 8.353, 20.687], [0.243, 8.337, 20.685], [1.682, 3.148, 22.798], [4.449, 8.4, 24.561], [6.928, 3.152, 22.801], [9.654, 3.16, 22.596], [4.45, 1.401, 24.561], [5.955, 1.557, 16.991], [5.816, 4.902, 23.091], [4.407, 10.153, 22.604], [8.273, 8.404, 20.799], [10.174, 3.593, 16.515], [1.682, 6.648, 22.8], [2.007, 1.396, 24.611], [9.701, 1.403, 24.55], [8.373, 1.79, 19.924], [0.568, 4.899, 23.083], [5.492, 9.962, 18.996], [7.261, 8.402, 24.612], [2.006, 4.896, 24.613], [3.014, 1.372, 20.9], [7.97, 10.061, 18.856], [5.628, 1.356, 20.805], [9.732, 3.207, 20.51], [0.571, 8.397, 23.08], [4.403, 6.654, 22.605], [5.59, 4.905, 20.939], [5.597, 6.721, 19.022], [0.269, 1.379, 20.982], [4.27, 2.905, 16.839], [0.336, 5.556, 14.735], [6.853, 8.405, 19.412], [0.572, 1.398, 23.08], [7.262, 1.4, 24.611], [3.119, 4.686, 20.347], [7.42, 3.366, 15.43], [9.42, 10.192, 20.353], [4.348, 3.025, 20.462], [2.007, 8.399, 24.611], [2.807, 10.192, 18.863], [6.93, 6.651, 22.801], [1.684, 10.149, 22.795], [6.748, 5.074, 19.201], [5.902, 5.287, 13.394], [5.547, 8.37, 20.99], [9.7, 4.904, 24.557], [6.621, 1.168, 18.906], [9.702, 8.4, 24.552], [8.407, 6.65, 24.184], [4.402, 3.157, 22.606], [9.654, 6.652, 22.596], [7.26, 4.901, 24.614], [3.152, 3.147, 24.19], [8.408, 10.15, 24.181], [5.819, 1.401, 23.089], [9.657, 10.152, 22.596], [3.154, 10.147, 24.187], [5.642, 4.349, 16.373], [1.928, 4.88, 18.73], [0.689, 3.136, 19.058], [4.085, 6.664, 20.44], [3.154, 6.647, 24.19], [5.82, 8.402, 23.089], [4.086, 10.04, 20.483], [0.229, 6.12, 18.743], [8.17, 6.838, 18.762], [1.699, 1.292, 19.372], [6.781, 1.258, 14.747], [2.863, 6.658, 18.775], [9.496, 6.316, 16.935], [7.647, 4.692, 17.213], [1.496, 8.411, 18.715], [0.248, 10.375, 18.911], [8.313, 7.708, 15.606], [9.183, 9.466, 14.585], [7.151, 9.641, 15.457], [8.363, 4.756, 20.299], [5.826, 3.271, 18.947], [3.899, 6.092, 14.243], [1.105, 1.773, 16.485], [0.503, 7.858, 16.667], [4.902, 5.693, 13.822], [4.097, 2.185, 14.851], [3.421, 2.37, 18.642], [6.918, 4.098, 16.302], [0.399, 2.694, 16.5], [2.799, 4.265, 17.061], [8.204, 8.957, 15.218], [0.235, 7.852, 14.501]]}, "structure_after_r2SCAN": {"cell_angstrom": [10.5, 10.5, 30.0], "elements": "O Si O O Si Si O O O O O Si O Si O Si O O Si O O O O Si Si O Si O Si O Si O O O Si Si O O Si O O O Si O Si O Si Si Si O O O Si Si O O O Si O O O O O O O Si O O O O O O O O O Hf Hf O O O O O O O O Hf O O O O O O O Hf O O O O O O Hf Hf O O O O Hf O Hf Hf O O O Hf Hf O O O O Hf O O O Hf O Hf O O O Hf Hf Hf O Hf O Hf O Hf Hf Hf Hf O O Hf Y O Y O Y O O O O O O O O O C O O C C O C Y", "tags": "1000001100100110001011011011110010101011100100010011000011100010000010102122111222221221122212122111122111111221111212211121222222222211112211111111111111111111111111", "positions_angstrom": [[8.454, 9.316, 9.815], [5.124, 1.172, 6.408], [5.323, 3.706, 8.746], [8.865, 1.651, 6.111], [7.66, 2.62, 6.629], [10.136, 1.412, 7.081], [8.15, 1.107, 12.826], [4.205, 0.272, 10.455], [8.237, 4.099, 6.377], [4.528, 6.225, 8.752], [1.039, 8.597, 12.78], [8.641, 9.618, 8.238], [7.549, 8.554, 5.386], [3.619, 1.413, 13.116], [3.178, 2.542, 12.034], [0.167, 6.698, 8.772], [8.772, 8.165, 7.536], [3.753, 8.69, 9.213], [3.011, 10.059, 9.606], [9.89, 0.076, 7.959], [9.345, 4.536, 10.264], [5.187, 0.906, 12.743], [0.75, 8.021, 7.975], [9.272, 6.009, 11.031], [1.387, 10.022, 12.187], [2.434, 0.303, 8.271], [7.38, 8.464, 10.678], [8.043, 7.092, 11.306], [2.319, 3.663, 11.222], [3.313, 4.406, 10.18], [5.025, 7.752, 8.796], [9.002, 6.321, 5.567], [6.289, 1.669, 10.419], [10.246, 2.674, 8.109], [9.477, 1.643, 12.163], [6.013, 2.256, 8.942], [0.213, 0.619, 12.343], [3.163, 4.462, 7.348], [10.094, 3.091, 9.738], [1.616, 4.566, 12.402], [6.538, 9.609, 11.525], [3.552, 1.296, 6.027], [1.809, 5.321, 7.046], [2.68, 0.13, 12.992], [9.44, 5.14, 6.595], [1.423, 5.681, 8.599], [2.34, 0.419, 6.662], [0.162, 4.461, 13.176], [8.935, 7.883, 5.927], [7.305, 10.165, 7.513], [1.772, 9.914, 10.599], [9.977, 3.057, 12.86], [4.047, 4.688, 8.74], [1.264, 8.144, 6.426], [5.156, 1.198, 8.045], [0.493, 4.634, 6.326], [6.236, 7.81, 9.796], [5.61, 0.435, 11.224], [9.299, 1.947, 10.552], [9.471, 5.82, 8.073], [0.996, 1.225, 6.256], [10.416, 8.448, 5.523], [9.788, 5.741, 12.536], [2.024, 6.709, 6.18], [6.22, 2.295, 5.918], [6.49, 9.203, 6.465], [7.465, 2.416, 8.234], [5.609, 8.139, 7.32], [10.328, 6.992, 10.286], [2.268, 9.375, 6.139], [1.123, 3.088, 10.293], [5.518, 10.246, 5.73], [4.266, 3.986, 23.922], [0.139, 4.056, 20.336], [6.75, 9.234, 22.155], [8.225, 2.235, 23.542], [9.303, 5.74, 19.83], [2.84, 7.483, 20.121], [0.023, 7.452, 20.108], [1.5, 2.232, 22.156], [4.268, 7.484, 23.919], [6.747, 2.236, 22.159], [9.472, 2.243, 21.954], [4.268, 0.485, 23.919], [5.993, 0.792, 16.418], [5.635, 3.986, 22.449], [4.225, 9.237, 21.962], [8.052, 7.489, 20.179], [9.961, 1.916, 15.531], [1.5, 5.732, 22.158], [1.826, 0.48, 23.969], [9.52, 0.487, 23.908], [8.158, 0.898, 19.319], [0.387, 3.982, 22.441], [5.29, 9.096, 18.354], [7.08, 7.486, 23.97], [1.825, 3.979, 23.971], [2.797, 0.473, 20.291], [7.777, 9.164, 18.256], [5.427, 0.463, 20.198], [9.511, 2.303, 19.857], [0.39, 7.481, 22.439], [4.222, 5.737, 21.964], [5.421, 4.024, 20.29], [5.352, 5.846, 18.385], [0.067, 0.492, 20.346], [4.176, 2.32, 16.518], [0.132, 5.001, 14.674], [6.624, 7.526, 18.784], [0.39, 0.481, 22.438], [7.081, 0.484, 23.969], [2.91, 3.792, 19.822], [7.061, 2.79, 14.795], [9.224, 9.279, 19.751], [4.112, 2.116, 19.88], [1.826, 7.483, 23.97], [2.608, 9.298, 18.259], [6.749, 5.734, 22.16], [1.503, 9.232, 22.153], [6.521, 4.208, 18.523], [4.618, 5.643, 13.677], [5.348, 7.478, 20.355], [9.518, 3.987, 23.915], [6.451, 0.28, 18.318], [9.52, 7.483, 23.91], [8.226, 5.733, 23.543], [4.22, 2.24, 21.964], [9.473, 5.736, 21.954], [7.078, 3.984, 23.972], [2.971, 2.231, 23.548], [8.226, 9.233, 23.54], [5.637, 0.484, 22.448], [9.476, 9.235, 21.954], [2.972, 9.231, 23.546], [5.677, 3.823, 16.267], [1.621, 4.037, 18.302], [0.435, 2.222, 18.361], [3.889, 5.783, 19.838], [2.972, 5.731, 23.548], [5.638, 7.485, 22.447], [3.887, 9.16, 19.858], [-0.013, 5.329, 18.156], [7.889, 5.957, 18.16], [1.492, 0.394, 18.732], [6.878, 0.496, 14.406], [2.601, 5.782, 18.263], [9.279, 5.603, 16.377], [7.816, 3.7, 16.703], [1.282, 7.548, 18.193], [0.028, 9.489, 18.319], [8.137, 6.981, 14.997], [8.752, 8.956, 14.199], [6.666, 8.706, 14.934], [8.164, 3.867, 19.637], [5.543, 2.38, 18.347], [2.74, 6.652, 14.584], [1.177, 0.421, 16.057], [0.138, 7.305, 16.285], [3.68, 6.14, 14.125], [3.79, 1.855, 14.63], [3.205, 1.468, 18.06], [6.866, 3.405, 15.858], [0.312, 1.174, 15.799], [2.682, 3.58, 16.677], [7.82, 8.213, 14.725], [0.004, 7.468, 14.181]]}, "run_times": ["melt and quench of 2 cells with the learned potential PET-MAD, 64 runs (166 atoms): 2,106 to 6,745 s each on 4 vCPUs (AMD EPYC, Intel Xeon).", "r²SCAN relaxation, 125 runs (166 atoms): 161 to 999 s each on 16 vCPUs (AMD EPYC, Intel Xeon).", "HSE06 single point, 4 runs (166 atoms): 435 to 1,223 s each on 16 vCPUs (AMD EPYC, Intel Xeon)."]}